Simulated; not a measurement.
{"formula": "SiP2O7", "space_group": "Pa-3", "property": "relaxed structure and ground state", "method": {"name": "vdW-DF-cx", "program": "VASP 6.6.1", "in_general": "The crystal is relaxed with density functional theory in VASP, a plane-wave PAW code, using vdW-DF-cx, a nonlocal van der Waals functional, with spin. DFT starts from a learned potential's guess (PET-MAD or PET-OMat) where that lies near the starting structure, and from the starting structure too where the guess goes far. A few collinear magnetic orders are tried wherever a moment survives, and the relaxation keeps the starting symmetry unless such an order lowers it. All this is at 0 K, for perfectly ordered crystals, without zero-point energy, spin–orbit coupling or a Hubbard U. VASP gives the energies, forces and stresses, and our own optimiser moves the atoms and the cell, with the stress corrected for the finite cutoff.", "caveats": ["This is the small average cell, with straight P–O–P links. The real cubic crystal has a cell 27 times as large, in which most are bent."]}, "structure": {"cell": {"a": 7.685}, "sites": [["Si", "4a", 0, 0, 0], ["P", "8c", 0.3798, 0.3798, 0.3798], ["O", "4b", 0.5, 0.5, 0.5], ["O", "24d", 0.0612, 0.6927, 0.3932]], "relaxed_in": "vdW-DF-cx", "starting_structure": "a calculated one from the Materials Project", "before_relaxation": {"space_group": "Pa-3", "cell": {"a": 7.734}, "sites": [["Si", "4a", 0, 0, 0], ["P", "8c", 0.381, 0.381, 0.381], ["O", "4b", 0.5, 0.5, 0.5], ["O", "24d", 0.0609, 0.6952, 0.3988]]}}, "values": {"volume_Å3_per_atom": 11.35, "density_g_per_cm3": 2.96, "formation_energy_eV_per_atom": -2.328, "band_gap_eV": 5.74, "least_direct_gap_eV": 5.74, "magnetic_order": "none"}, "notes_on_the_results": {"notes": ["Relaxed SiP₂O₇: space group Pa-3, 40 atoms in the primitive cell, 11.35 Å³ per atom, 2.96 g/cm³", "Neighbours: Si has 6 O at 1.76 Å [SiO₆ octahedron]. P has 4 O (3 at 1.51 and 1 at 1.60 Å). O1 has 2 P at 1.60 Å (180° apart). O2 has 1 P at 1.51 Å and 1 Si at 1.76 Å (P–O–Si 156°).", "Formation energy: −2.328 eV per atom, from Si (space group Fd-3m), black P (space group Cmce; measured enthalpies start from red P or else from white P, which lies higher) and O₂ molecules.", "Magnetism: no moments survive from a start with parallel spins.", "Band gap (vdW-DF-cx): 5.74 eV, direct, at Γ."]}, "run_times": {"this_calculation": ["The learned potential PET-MAD, first guess at the structure, which DFT may not use (40 atoms): 16 s on 4 vCPUs (AMD EPYC).", "VASP, vdW-DF-cx single point, 2 runs (40 atoms): 98 s (3×3×3 k-mesh, spin-polarised, light settings) and 2.0 min (54 k-points) on 32 vCPUs (AMD EPYC).", "The learned potential PET-OMat, finite-difference Hessian to precondition DFT's relaxation (40 atoms): 11 s on 4 vCPUs (AMD EPYC).", "VASP, vdW-DF-cx relaxation (40 atoms, 3×3×3 k-mesh, 3 steps): 3.2 min on 32 vCPUs (AMD EPYC).", "VASP, vdW-DF-cx single point with band energies (40 atoms, 3×3×3 k-mesh, bands at 17 k-points): 3.2 min on 32 vCPUs (AMD EPYC).", "Together these used 5.4 vCPU-hours."]}}